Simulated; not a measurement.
{"formula": "Y2NiPt", "space_group": "P2_1/m", "property": "electric field gradients and quadrupole couplings", "method": {"name": "r²SCAN", "program": "our DFT code", "known_error": "These runs use's own PAW data, which differ from the ground state's."}, "notes": ["The gradients are for atoms at rest. Vzz is the tensor's principal value of largest size. A coupling is the size of eQVzz/h, for the isotope's tabulated quadrupole moment Q (Stone, IAEA, INDC(NDS)-0833, 2021). A site's number counts its element's sites in the structure's order.", "Spin–orbit coupling is left out, which can move the gradients at and beside Pt. In our tests it moved some heavy elements' by next to nothing, and Bi's in Bi₂Se₃ by over half.", "We haven't compared a gradient at Pt with measurement, so the known error doesn't cover it."], "caution": "Some of these results are doubtful; see the notes after them.", "values": {"sites": {"Y1": {"Vzz_1e21_V_per_m2": -4.24, "asymmetry": 0.35}, "Y2": {"Vzz_1e21_V_per_m2": 4.59, "asymmetry": 0.71}, "Ni": {"Vzz_1e21_V_per_m2": -3.5, "asymmetry": 0.59, "isotope": "61Ni", "quadrupole_coupling_size_MHz": 13.7, "highest_NQR_line_MHz": 7.24}, "Pt": {"Vzz_1e21_V_per_m2": 15.4, "asymmetry": 0.49, "Vzz_axis": "at 79° to its shortest bond (to Y)"}}}, "structure": {"cell": {"a": 5.537, "b": 4.322, "c": 7.088, "beta": 90.59}, "sites": [["Y", "2e", 0.1386, 0.25, 0.3143], ["Y", "2e", 0.3598, 0.25, 0.8223], ["Ni", "2e", 0.8824, 0.25, 0.9683], ["Pt", "2e", 0.656, 0.25, 0.4527]], "relaxed_in": "r²SCAN", "starting_structure": "a calculated one from the Open Quantum Materials Database"}, "ground_state": {"method": "r²SCAN", "program": "our DFT code", "energy_above_hull_meV_per_atom": 15, "magnetic_order": "none"}, "notes_on_the_results": {"notes": ["By Löwdin's projections in our DFT code, Pt's d orbitals hold 9.06 electrons, and dxy + dx²−y² − (dxz + dyz)/2 − dz² is −0.02, with z along the axis of Vzz. These counts move charge from anions to cations, so they compare only between sites with like neighbours, and to about 0.03 electron. A positive imbalance makes Vzz more positive, but uneven p orbitals, which aren't counted, often outweigh it.", "The gradient at Pt is what is left of large parts that cancel.", "The gradient at Ni is less sure than the known error says. In our repeats of gradients over 0.3 × 10²¹ V/m² that passed our other checks, our DFT code's and VASP's sizes differed by over a quarter at 17 of 48 sites of Ni, against 4% of the sites of most other elements.", "At Y1, Y2 and Ni, a coarser mesh of k-points may change the gradient by up to a quarter, or by 0.04 × 10²¹ V/m² where it is small.", "The remaining notes are on the crystal's structure and ground state.", "The crystal lies 15 meV per atom above another structure of this formula, one from Alexandria in space group P2_1/m too but with its atoms arranged differently."]}, "run_times": {"this_property": ["Our DFT code, r²SCAN single point with electric field gradients (8 atoms, 2,304 k-points): 87 s on 16 vCPUs (Intel Xeon).", "Our DFT code, r²SCAN single point with electric field gradients on a coarser k-mesh as a check (8 atoms, 1,080 k-points): 1.9 min on 4 vCPUs (Intel Xeon).", "Our DFT code, r²SCAN single point (8 atoms, 540 k-points): 22 s on 16 vCPUs (Intel Xeon).", "Together these used 37 vCPU-minutes."]}}